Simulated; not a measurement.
{"property": "core-level binding energies and their shifts (XPS)", "surface": "amorphous HfO₂ with 6.7 OH per nm²", "species": "What this step leaves on the surface.", "step": "First ligand exchange, on amorphous HfO₂ with 6.7 OH per nm²: TaCl₅ binds at O–H and loses Cl as HCl", "equation": "O–H* + TaCl₅ → O–TaCl₄* + HCl", "notation": "A star marks what is bound to the surface.", "molecules": ["TaCl₅, tantalum pentachloride", "HCl, hydrogen chloride"], "structure_from": "r²SCAN+rVV10 in our DFT code relaxed it, after a search with a learned potential. In that functional the step's energy is -2.20 eV, where a negative one is downhill. That doesn't show that the step occurs, and the product may have lower forms.", "series": ["Core levels after a step on several surfaces: TaCl₅ binds at X–H and loses Cl as HCl, changing the surface", "Core levels after a step on amorphous HfO₂ with 6.7 OH per nm²: TaL₅ binds at O–H and loses L as HL, changing the ligand L", "Core levels after a step on amorphous HfO₂ with 6.7 OH per nm²: TaCl₅ loses one Cl after another, the first as it arrives from the gas, changing the number of ligands already lost"], "slab": "The slab was cut from a glass that the learned potential PET-MAD-S 1.6 quenched from the melt, and that r²SCAN+rVV10 relaxed to zero stress. Its lower part is held, and carries three split water molecules. That potential placed the water, and annealed the slab, and r²SCAN+rVV10 then chose among several forms. Here its cell has 63 O, 28 Hf, 13 H, Ta and 4 Cl in all, on 1.19 nm², which makes 0.84 of the added species per nm². This is one patch of 1.2 nm² of one glass, whose sites differ from each other and from other patches'.", "definition": "A binding energy is the energy that takes one electron out of that atom's core shell, with the other electrons relaxed and the nuclei held, as in the main line of an X-ray photoelectron spectrum (XPS). It counts from the clean face's vacuum level, with the substrate's own lines held where they are on the clean face, as spectra are aligned in practice. A measured spectrum counts from the sample's Fermi level, and so lies several eV lower, so it's the distances between the lines here, the substrate's included, that compare with one. A shift is this line less the other, so that a positive one is a higher binding energy. Its initial-state part is the change in the depth of the shell's Kohn–Sham level without a hole, and its final-state part is the rest, which is negative where the hole is better screened. Satellites, multiplets and vibrations are left out.", "method": "Plane-wave PAW DFT in VASP 6.6.1, in r²SCAN, HSE06 and PBEsol, all on that one structure, with a cutoff of 450 eV, real-space projectors, Gaussian smearing of 0.05 eV, the Γ point, and the Coulomb kernel cut off across the vacuum. The PAW files are O, Hf_sv_GW, H, Ta_pv and Cl_GW. Each energy is the difference of two self-consistent total energies, with and without the hole (ΔSCF). The hole is spherical and has no spin, and the rest of the core is frozen. The runs have no spin. The electron leaves the slab. Our own classical correction turns the thin slab, with a hole in every cell, into a thick solid with one hole. It treats the hole as a charge in a layered dielectric (after Komsa and Pasquarello, Phys. Rev. Lett. 110, 095505, 2013), whose permittivity is the slab's own answer to a field in r²SCAN. With a hole the bands' fillings are held, with few or no empty bands, so VASP's warnings of too few bands and of their order are expected. The energy is minimised until a step gains under 3 meV, or for at most 16 steps (twice, if those still gain over 30), in PBEsol from the ground state's orbitals, and then in each other functional from the last one's. That aims at the state which grows out of the ground state, though where the hole pulls an empty level down, electrons can drift into it. Charges are Bader's, from critic2, and count the hole's own. They're only a rough guide to a shift, since a hole makes its atom's basin swell, and the border between two atoms of one element moves easily. So a species' gain of Bader electrons overstates what the hole draws from the slab, most of all where its atom is bonded to the surface. A bond here is a distance within about 0.4 Å of the sum of two covalent radii.", "scale": "The calculation gives only differences, so each functional is made to match one measured line of each element, which no shift depends on: Ta 4f7/2 at 21.6 eV from the Fermi level in tantalum (as given by the X-Ray Data Booklet), with HSE06 made to match r²SCAN on TaCl5 gas instead; Cl 2p3/2 at 207.39 eV in HCl gas (as given by Beach, 1985); O 1s at 539.9 eV in H2O gas (as given by Ozaki et al., 2016); Hf 4f7/2 at 14.2 eV from the Fermi level in hafnium (as given by the X-Ray Data Booklet), with HSE06 made to match r²SCAN on HfCl4 gas instead. ", "known_errors": "Our lab check was on OH, water and small molecules on oxides, half of them on TiO₂. r²SCAN missed 14 measured shifts between two lines of one element in one sample by 0.30 eV on average, or 11% of their mean size (HSE06 by 0.31 eV and PBEsol by 0.29 eV), and by 1.1 at most, and had the right sign in 14 of the 14 of 0.2 eV or more. It missed 4 distances between lines of unlike elements by 0.34 eV on average, or 0.16% (HSE06 by 0.26 eV and PBEsol by 0.53 eV), and by 0.5 at most. That met our own marks. It had no case like this one, with such a species on this sort of substrate, so these values' errors may be larger. A transition metal's own line in a compound is less sure: r²SCAN missed 6 measured shifts of Ti, Cr, Fe and Co between gases by 0.45 eV on average, or 18% (HSE06 by 0.30 eV). The scale of Ta and Hf is set in a metallic crystal, and carries over to other materials less well. On such scales r²SCAN's binding energies of gases were off from measurements by -0.1 to +0.1 eV for Sn, -1.2 to -0.3 eV for Ti, -1.1 to -0.3 eV for Cr, +0.3 to +0.4 eV for Fe and +0.2 to +0.9 eV for Co (at most 0.3%), and no other element was tested. A distance between such a line and another element's has that error too, and shifts between like compounds should be surer. On the molecules by which we chose the PAW files, r²SCAN's shifts differed on average from those of all-electron PySCF, whose whole core relaxes, by 0.19 eV for Ta (6%; 3 molecules; 0.07 eV in the final-state part alone), 0.09 eV for Cl (3%; 7 molecules; 0.03 eV in the final-state part alone), 0.03 eV for O (2%; 8 molecules; 0.05 eV in the final-state part alone) and 0.04 eV for Hf (2%; 3 molecules; 0.25 eV in the final-state part alone). In tests on a few insulators and semiconductors, a line moved by 0.03 eV on average and 0.16 at most with the holes twice as far apart, at the same coverage (21 holes, in PBEsol); by 0.03 eV on average and 0.10 at most with a thicker slab (9 holes, in PBEsol); by 0.01 eV on average and 0.08 at most with a finer k-mesh (15 holes, in PBEsol); by 0.03 eV on average and 0.13 at most with a cutoff of 600 eV and exact projectors (9 holes, in r²SCAN). Between our thin slabs of one compound, the distance of the substrate's own lines from each other varies by up to about 0.4 eV (0.7 in SrTiO₃). No shift of a surface species from a free molecule was checked against measurements, and such a one also has the error of the face's vacuum level. The lines are for this coverage, and include the field of the species in the other cells. In three PBEsol tests outside metals, a quarter of the coverage moved a line by 0.14 to 0.37 eV, or 14 to 27% of the species' change to the vacuum level. A line also depends on its structure: bonds 0.02 Å shorter moved one molecule's Hf 4f by 0.22 eV.", "doubts_on_the_structure": ["Each line's atom is described by its bonds in the structure that was used."], "substrate": {"about": "Its own lines are of a hole on one atom near the clean slab's middle, which is only 6 Å under its outermost atoms, moved by their initial-state shifts to the mean of that element's atoms there.", "binding_energy_eV": {"Hf 4f7/2": {"r²SCAN": 20.53, "HSE06": 20.5, "PBEsol": 20.19}, "O 1s": {"r²SCAN": 534.35, "HSE06": 534.35, "PBEsol": 534.51}}, "standard_deviation_of_those_atoms'_levels_in_r²SCAN_eV": {"Hf": 0.2, "O": 0.3}, "electronic_permittivity_in_the_slab's_middle_in_r²SCAN": 4.4, "change_of_the_vacuum_level_from_the_clean_face's_in_r²SCAN_eV": 1.21}, "lines": [{"line": "Ta 4f7/2", "atom": "Ta1", "which_is": "Ta in Cl4Ta, bonded to 4 Cl, and to 2 O of the surface", "atoms_like_it_with_itself": 1, "bond_lengths_ang": {"Cl": [2.29, 2.37, 2.44, 2.5], "surface O": [1.81, 2.1]}, "height_over_the_clean_face's_outermost_heavy_atom_ang": 0.3, "binding_energy_eV": {"r²SCAN": 31.2, "HSE06": 31.25, "PBEsol": 30.56}, "shifts": [{"from": "free TaCl5's Ta bonded to 5 Cl", "eV": {"r²SCAN": -2.65, "HSE06": -2.6, "PBEsol": -2.69}, "initial-state_part_in_r²SCAN_eV": -1.68, "final-state_part_in_r²SCAN_eV": -0.97}], "in_r²SCAN": {"bader_charge_without_and_with_the_hole_e": [2.69, 2.46], "species'_gain_of_bader_electrons_with_the_hole": 0.47, "correction_for_the_hole's_images_already_included_eV": 2.94}}, {"line": "Cl 2p3/2", "atom": "Cl2", "which_is": "Cl in Cl4Ta, bonded to Ta, and to Hf of the surface", "atoms_like_it_with_itself": 1, "bond_lengths_ang": {"Ta": [2.44], "surface Hf": [2.81]}, "height_over_the_clean_face's_outermost_heavy_atom_ang": -0.5, "binding_energy_eV": {"r²SCAN": 203.35, "HSE06": 203.4, "PBEsol": 203.33}, "shifts": [{"from": "free TaCl5's Cl bonded to Ta (the mean of 5 such atoms, at 205.97 eV in r²SCAN, which lie from 205.54 to 206.26)", "eV": {"r²SCAN": -2.61, "HSE06": -2.6, "PBEsol": -2.64}, "initial-state_part_in_r²SCAN_eV": -1.66, "final-state_part_in_r²SCAN_eV": -0.95}], "in_r²SCAN": {"bader_charge_without_and_with_the_hole_e": [-0.63, 0.04], "species'_gain_of_bader_electrons_with_the_hole": 0.17, "correction_for_the_hole's_images_already_included_eV": 2.85}}, {"line": "Cl 2p3/2", "atom": "Cl3", "which_is": "Cl in Cl4Ta, bonded to Ta", "atoms_like_it_with_itself": 1, "bond_lengths_ang": {"Ta": [2.5]}, "hydrogen_bonds": ["accepted from O, 2.18 Å from the H"], "height_over_the_clean_face's_outermost_heavy_atom_ang": 0.5, "binding_energy_eV": {"r²SCAN": 202.72, "HSE06": 202.77, "PBEsol": 202.73}, "shifts": [{"from": "free TaCl5's Cl bonded to Ta (the mean of 5 such atoms, at 205.97 eV in r²SCAN, which lie from 205.54 to 206.26)", "eV": {"r²SCAN": -3.25, "HSE06": -3.23, "PBEsol": -3.23}, "initial-state_part_in_r²SCAN_eV": -2.44, "final-state_part_in_r²SCAN_eV": -0.81}], "in_r²SCAN": {"bader_charge_without_and_with_the_hole_e": [-0.68, 0.04], "species'_gain_of_bader_electrons_with_the_hole": 0.21, "correction_for_the_hole's_images_already_included_eV": 2.96}}, {"line": "Cl 2p3/2", "atom": "Cl4", "which_is": "Cl in Cl4Ta, bonded to Ta", "atoms_like_it_with_itself": 2, "bond_lengths_ang": {"Ta": [2.29]}, "height_over_the_clean_face's_outermost_heavy_atom_ang": 2.5, "binding_energy_eV": {"r²SCAN": 203.46, "HSE06": 203.52, "PBEsol": 203.44}, "shifts": [{"from": "free TaCl5's Cl bonded to Ta (the mean of 5 such atoms, at 205.97 eV in r²SCAN, which lie from 205.54 to 206.26)", "eV": {"r²SCAN": -2.51, "HSE06": -2.48, "PBEsol": -2.53}, "initial-state_part_in_r²SCAN_eV": -1.64, "final-state_part_in_r²SCAN_eV": -0.87}], "in_r²SCAN": {"bader_charge_without_and_with_the_hole_e": [-0.53, 0.12], "species'_gain_of_bader_electrons_with_the_hole": 0.24, "range_of_the_like_atoms'_initial-state_shifts_from_this_one_eV": [0.0, 0.06], "correction_for_the_hole's_images_already_included_eV": 3.13}}, {"line": "O 1s", "atom": "O5", "which_is": "surface O bonded to H and Hf, and to Ta of the species", "atoms_like_it_with_itself": 1, "bond_lengths_ang": {"H": [0.97], "Hf": [2.16], "species Ta": [2.1]}, "hydrogen_bonds": ["donated to O, 2.24 Å from the H"], "height_over_the_clean_face's_outermost_heavy_atom_ang": -1.7, "binding_energy_eV": {"r²SCAN": 536.4, "HSE06": 536.43, "PBEsol": 536.34}, "shifts": [{"from": "the substrate's own line", "eV": {"r²SCAN": 2.05, "HSE06": 2.08, "PBEsol": 1.82}, "initial-state_part_in_r²SCAN_eV": 1.27, "final-state_part_in_r²SCAN_eV": 0.78}], "in_r²SCAN": {"bader_charge_without_and_with_the_hole_e": [-1.33, -0.89], "correction_for_the_hole's_images_already_included_eV": 2.76}}, {"line": "Hf 4f7/2", "atom": "Hf6", "which_is": "surface Hf bonded to 6 O, and to Cl of the species", "atoms_like_it_with_itself": 1, "bond_lengths_ang": {"O": [2.03, 2.05, 2.11, 2.16, 2.19, 2.22], "species Cl": [2.81]}, "height_over_the_clean_face's_outermost_heavy_atom_ang": -3.1, "binding_energy_eV": {"r²SCAN": 21.07, "HSE06": 21.08, "PBEsol": 20.67}, "shifts": [{"from": "the substrate's own line", "eV": {"r²SCAN": 0.54, "HSE06": 0.58, "PBEsol": 0.48}, "initial-state_part_in_r²SCAN_eV": 0.51, "final-state_part_in_r²SCAN_eV": 0.03}], "in_r²SCAN": {"bader_charge_without_and_with_the_hole_e": [2.65, 2.79], "correction_for_the_hole's_images_already_included_eV": 2.57}}, {"line": "O 1s", "atom": "O7", "which_is": "surface O bonded to Hf, and to Ta of the species", "atoms_like_it_with_itself": 1, "bond_lengths_ang": {"Hf": [2.1], "species Ta": [1.81]}, "height_over_the_clean_face's_outermost_heavy_atom_ang": -0.1, "binding_energy_eV": {"r²SCAN": 535.15, "HSE06": 535.15, "PBEsol": 535.21}, "shifts": [{"from": "the substrate's own line", "eV": {"r²SCAN": 0.8, "HSE06": 0.81, "PBEsol": 0.7}, "initial-state_part_in_r²SCAN_eV": 0.79, "final-state_part_in_r²SCAN_eV": 0.01}], "in_r²SCAN": {"bader_charge_without_and_with_the_hole_e": [-1.09, -0.69], "correction_for_the_hole's_images_already_included_eV": 2.9}}], "agreement_of_the_functionals": {"shifts_whose_sign_they_agree_on": 7, "shifts_whose_sign_they_disagree_on": 0, "their_mean_span": "0.09 eV, or 5% of the shifts' mean size"}, "clean_face's_top_atoms'_binding_energies_in_r²SCAN_eV": ["O bonded to H and 2 Hf, 2.6 Å deep: 535.39", "O bonded to H and 2 Hf, 1.3 Å deep: 536.52", "Hf bonded to 6 O, 3.3 Å deep: 20.79", "O bonded to H and Hf, 1.5 Å deep: 535.20", "Hf bonded to 7 O, 3.3 Å deep: 20.74", "O bonded to 3 Hf, 3.4 Å deep: 534.43", "O bonded to 4 Hf, 3.5 Å deep: 533.94", "O bonded to 4 Hf, 3.2 Å deep: 534.44"], "structure": {"about": "In Å, with z along the outward normal. The atoms with lines are numbered, and the rest of the species and the slab's nearest atoms follow.", "cell_ang": [[11.045, 0.0, 0.0], [-0.301, 10.819, 0.0], [0.0, 0.0, 25.0]], "atoms": ["Ta1 0.00 0.00 0.00", "Cl2 1.94 -1.26 -0.80", "Cl3 1.48 2.01 0.14", "Cl4 0.44 -0.51 2.19", "O5 0.01 0.60 -2.01", "Hf6 1.28 -0.44 -3.41", "O7 -1.05 -1.41 -0.42", "Cl -1.83 1.45 0.36", "H 0.01 1.56 -2.12", "O 0.63 -0.23 -5.32", "O 3.32 -0.23 -3.26", "Hf -2.00 -2.35 -2.05", "O -0.30 -1.78 -3.01", "H 0.36 3.35 -1.15", "O 2.12 -2.37 -4.02", "O 1.74 1.67 -3.90", "H -3.06 -0.04 -0.87", "H -0.38 -2.21 -3.94", "O -3.26 -0.64 -1.61", "H -0.47 -4.05 -0.50", "O -1.08 -4.16 -1.23", "O 0.14 3.80 -2.00", "H -3.54 3.58 -1.29", "Hf 4.07 -1.92 -4.24", "Hf 1.23 1.61 -6.03", "O -0.38 -2.82 -5.22", "Hf 4.00 1.54 -4.04", "O -3.04 3.65 -2.10", "O 3.25 1.04 -6.00"]}, "run_times": ["the ground state of a slab in VASP, in PBEsol and then r²SCAN and then HSE06, with its answer to a field (109 atoms): 1,668 s on 16 vCPUs (Intel Xeon).", "a core hole of a slab in VASP, in PBEsol and then r²SCAN and then HSE06, 7 runs (109 atoms): 1,208 to 3,026 s each on 16 vCPUs (AMD EPYC)."]}